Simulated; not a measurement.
{"formula": "ZnSb2O(PO4)2", "space_group": "P2_12_12_1", "property": "refractive index and optical absorption", "method": {"name": "r²SCAN by independent particles, moved to HSE06's gap, without excitons, local fields, phonons or spin–orbit coupling", "program": "dft", "known_error": "In our tests on 54 crystals with direct gaps over 1.2 eV, it missed the refractive index measured below the gap by 3% on average, while Abbe numbers were about a quarter too high, and absorption near the edge was often only half the measured."}, "notes": ["If p, d or f levels of Sb form a band edge, spin–orbit coupling mixes them, which can brighten a weak or forbidden transition, though not one that parity forbids, and can shrink the spread between polarisations.", "Coordinates of k are in the reciprocal axes of the conventional cell.", "The remaining notes are on the crystal's structure and ground state.", "The gap in r²SCAN is typically 20 to 30% too narrow, by our tests."], "caution": "The crystal's structure or ground state is in some doubt; see the notes after the results.", "values": {"refractive_index_at_long_wavelengths": 1.78, "electronic_permittivity": 3.16, "refractive_index_at_589_nm": 1.81, "refractive_index_at_589_nm_by_polarisation": {"along a": 1.8, "along b": 1.79, "along c": 1.83}, "birefringence_at_long_wavelengths": 0.044, "birefringence_at_589_nm": 0.048, "abbe_number": 37, "onset_of_direct_absorption_at_1_per_μm_eV": 5.11, "onset_above_band_gap_eV": 0.02, "onset_of_direct_absorption_at_10_per_μm_eV": 5.64, "direct_absorption_at_589_nm_per_μm": 0, "efficiency_of_an_ideal_solar_cell_0.5_μm_thick_by_direct_absorption_percent": 0.0}, "structure": {"cell": {"a": 6.509, "b": 6.843, "c": 18.479}, "sites": [["Zn", "4a", 0.0952, 0.0378, 0.0228], ["Sb", "4a", 0.0327, 0.6833, 0.1482], ["Sb", "4a", -0.0768, 0.455, 0.8318], ["P", "4a", 0.1161, 0.49, -0.0034], ["P", "4a", 0.0262, 0.9312, 0.8417], ["O", "4a", 0.0757, 0.7093, 0.8331], ["O", "4a", 0.1138, 0.3189, 0.0486], ["O", "4a", 0.1088, 0.6845, 0.0437], ["O", "4a", 0.0898, 0.0037, 0.9152], ["O", "4a", -0.1429, 0.4483, 0.3485], ["O", "4a", 0.2075, 0.4579, 0.6753], ["O", "4a", 0.0851, -0.0059, 0.5492], ["O", "4a", 0.3591, -0.0376, 0.2808], ["O", "4a", 0.3023, 0.5034, 0.9475]], "relaxed_in": "r²SCAN", "starting_structure": "a calculated one from the Materials Project"}, "ground_state": {"method": "r²SCAN", "program": "dft", "energy_above_hull_meV_per_atom": 43, "magnetic_order": "none"}, "notes_on_the_results": {"notes": ["Every transition is moved up by 0.86 eV, which makes the least direct gap 5.09 eV, as in HSE06. That is also its band gap.", "The transition across r²SCAN's least direct gap, at a point near k = (0.44, 0.42, 0), is weak: its Kane energy 2|p|²/m is 0.11 eV, as a mean over polarisations (0.14 along a, 0.18 along b and 0.00 along c). Several states lie at each end, and the Kane energy is summed over those at one end. The first transition at that point whose mean Kane energy is 1 eV or more lies 0.74 eV higher.", "Some polarisation reaches 1 per μm at 5.09 eV, and at 5.29 eV all of them do, a spread of 0.19 eV. By axis, it is first reached at 5.10 eV along a, 5.09 eV along b and 5.29 eV along c.", "Up to 12 eV, the mean ε₂, smoothed by 0.1 eV, has a peak of 4.0 at 7.3 eV.", "The onsets share the error of HSE06's gap. In our tests on crystals other than halides to which it gave 4 to 6 eV, HSE06 missed 14 measured band gaps by 0.4 eV on average, nearly always too narrow, and 28 edges of absorption by as much, either way.", "The remaining notes are on the crystal's structure and ground state.", "The crystal's relaxation moved far from the starting structure."]}, "run_times": {"this_property": ["HSE06 single point with band energies (56 atoms, 9 k-points, bands at 10 k-points): 2.4 min on 32 vCPUs (Intel Xeon).", "r²SCAN single point with independent-particle optics (56 atoms, 24 k-points, 12-point k-mesh for the optics, 384 bands, k·p interpolation between the k-points): 2.5 min on 16 vCPUs (Intel Xeon).", "r²SCAN single point with independent-particle optics (56 atoms, 24 k-points, 1 k-point for the optics, 98 empty bands): 44 s on 16 vCPUs (AMD EPYC).", "Together these used 2.1 vCPU-hours."]}}